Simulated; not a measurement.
{"formula": "Li4TcH5", "space_group": "I4/m", "property": "band gap", "method": {"name": "HSE06, without phonons or spin–orbit coupling, but for the values that name the coupling", "program": "dft", "known_error": "In our tests on 150 semiconductors to which it gave 1 to 4 eV, HSE06 missed the measured gap by 0.3 eV on average, and was up to about 1 eV too narrow in ionic ones."}, "notes": ["HSE06's band edges were sought on its k-mesh, at points where the ground state's bands lie at or near their edges, and where its own levels pointed to a narrower gap. So a place that symmetry doesn't fix is usually taken from those bands, and is only rough.", "Coordinates of k are in the reciprocal axes of the conventional cell."], "structure": {"cell": {"a": 6.56, "c": 3.745}, "sites": [["Li", "8h", 0.2159, 0.3782, 0], ["Tc", "2a", 0, 0, 0], ["H", "2b", 0, 0, 0.5], ["H", "8h", 0.0607, 0.7342, 0]], "relaxed_in": "r²SCAN", "starting_structure": "a calculated one from the Alexandria database"}, "values": {"band_gap_eV": 2.06, "gap_type": "indirect", "valence_top_at": "zone-boundary point k = (0.5, 0.5, 0)", "conduction_bottom_at": "near k = (0, 0, 0.53)", "least_direct_gap_eV": 2.3, "least_direct_gap_at": "zone-boundary point k = (1, 0, 0)", "band_gap_with_spin_orbit_eV": 2.05}, "ground_state": {"method": "r²SCAN", "program": "dft", "energy_above_hull_meV_per_atom": 0, "band_gap_eV": 0.96, "magnetic_order": "none"}, "notes_on_the_results": {"notes": ["The gap with spin–orbit coupling is HSE06's, less the 0.01 eV that the coupling takes from the gap in r²SCAN on this structure."]}, "run_times": {"this_property": ["HSE06 single point with band energies (10 atoms, 192 k-points, bands at 2 k-points): 9 s on 16 vCPUs (Intel Xeon).", "r²SCAN+SOC single point with band energies (10 atoms, 108 k-points, with a search for the band edges over many further k-points): 4 s on 16 vCPUs (Intel Xeon).", "Together these used 3.5 vCPU-minutes.", "Of these, the runs added for a study of the band edges with spin–orbit coupling (methods run: r²SCAN+SOC) used 64 vCPU-seconds.", "A calculation may also rest on runs that weren't added for it."]}}